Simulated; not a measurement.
{"material": "amorphous Si₅₁Ca₄₉ oxynitride with 39% N", "nominal_atomic_percent": {"Ca": 21.65, "N": 21.77, "O": 34.05, "Si": 22.53}, "how_its_cells_were_made": "The learned potential PET-MAD-S 1.6 cooled 6 melts of about 101 atoms (starting temperature 3700 to 4200 K) at 81 to 93 K/ps, with its pressure corrected to DFT's, to 45% of their starting temperature, and then to 300 K in a few ps. VASP, in r²SCAN+rVV10 without spin, then relaxed each glass's atoms and volume at 0 K. Springs kept the hot anions from pairing. So fast a quench leaves more disorder than a real glass has, and the composition may really crystallise or unmix.", "cell": "Number 6 of 6. One cell's values scatter about the glass's.", "atoms_in_the_cell": {"Ca": 22, "N": 22, "O": 35, "Si": 23}, "structure": {"method": "A learned potential's quench, last relaxed in r²SCAN+rVV10 by our DFT code.", "cubic_cell_side_angstrom": 11.166, "positions_angstrom": {"Ca": [[9.64, 2.11, 10.58], [2.42, 8.23, 4.26], [5.01, 4.4, 7.08], [0.32, 10.16, 10.53], [5.39, 2.57, 4.36], [4.43, 0.53, 6.63], [1.46, 0.91, 8.26], [11.1, 7.41, 1.15], [5.69, 8.95, 2.01], [10.77, 1.4, 2.82], [3.93, 9.95, 9.46], [0.96, 4.65, 4.5], [7.68, 6.72, 4.01], [2.0, 6.25, 9.39], [2.6, 5.55, 1.72], [7.41, 7.36, 7.26], [5.19, 5.65, 10.24], [3.03, 11.07, 2.51], [10.61, 5.15, 7.51], [10.24, 1.92, 6.59], [8.17, 10.49, 5.7], [7.78, 8.36, 10.48]], "N": [[4.43, 7.31, 5.52], [0.25, 2.97, 0.9], [3.22, 3.99, 8.64], [8.77, 6.47, 8.99], [8.3, 0.6, 7.62], [7.21, 1.58, 10.65], [6.78, 6.73, 0.62], [5.4, 6.79, 3.09], [4.94, 9.34, 6.92], [7.75, 3.21, 4.29], [0.25, 7.42, 8.23], [1.05, 9.07, 6.0], [9.03, 9.08, 8.08], [4.85, 2.86, 10.56], [9.42, 5.17, 0.32], [4.71, 4.75, 1.31], [6.06, 2.5, 8.15], [6.93, 10.85, 1.22], [7.43, 4.95, 2.28], [3.08, 2.87, 6.15], [6.02, 2.43, 2.03], [8.62, 2.12, 1.84]], "O": [[9.68, 3.85, 9.18], [1.18, 2.42, 4.08], [3.69, 1.03, 8.73], [10.32, 11.16, 5.13], [4.58, 9.58, 3.99], [5.17, 4.73, 4.9], [10.14, 4.08, 5.49], [10.54, 0.37, 8.94], [1.24, 10.36, 3.67], [3.8, 9.55, 0.8], [2.84, 7.8, 7.85], [1.26, 0.57, 1.06], [2.89, 5.82, 3.94], [6.92, 8.65, 5.09], [8.62, 10.63, 10.24], [9.0, 7.23, 2.16], [1.56, 8.49, 10.88], [0.94, 5.5, 0.01], [0.76, 2.96, 7.64], [10.05, 8.33, 10.5], [6.13, 9.98, 9.89], [1.67, 9.91, 8.58], [1.62, 5.21, 6.77], [7.19, 4.29, 9.97], [0.17, 5.28, 2.39], [6.45, 1.14, 5.86], [2.18, 7.79, 2.06], [5.24, 6.7, 8.08], [2.15, 2.13, 10.27], [8.05, 5.6, 5.91], [8.23, 3.07, 6.8], [3.15, 2.47, 1.46], [1.55, 0.61, 5.95], [3.59, 1.11, 4.32], [3.62, 7.01, 11.07]], "Si": [[5.92, 5.77, 1.84], [1.67, 2.1, 0.66], [11.05, 4.62, 0.91], [7.65, 3.3, 2.66], [8.49, 4.06, 5.5], [7.06, 11.02, 10.69], [9.93, 7.82, 8.91], [0.68, 10.49, 5.2], [8.29, 6.05, 1.28], [7.19, 1.36, 1.3], [7.22, 1.8, 7.17], [2.34, 1.84, 5.05], [1.31, 8.62, 7.6], [6.4, 2.78, 9.76], [4.7, 3.1, 1.09], [2.84, 8.24, 0.64], [5.28, 8.85, 5.27], [4.32, 7.74, 7.18], [3.57, 2.53, 9.46], [2.15, 3.76, 7.29], [9.12, 10.71, 8.61], [4.46, 6.05, 4.32], [8.77, 4.99, 9.85]]}}, "density": {"method": "The volume that VASP's r²SCAN+rVV10 gave after the learned potential's quench.", "known_error": "It was 4% from the measured density (root mean square) in 45 oxide glasses and dense films.", "g_per_cm3": 2.86}, "thermal_conductivity": {"method": "Calculated by the harmonic theory of Allen and Feldman, in r²SCAN+rVV10 without spin, by our plane-wave PAW DFT code. That relaxed the cell's atoms again at its volume, to 0.003 eV/Å, and found its force constants by perturbation theory, at 500 eV and Γ. They were interpolated to 4×4×4 wavevectors, with the long-ranged forces of the Born charges. A mode's diffusivity sums its couplings to the others by the heat flux, and we gave that sum's delta function a Gaussian's standard deviation of 1.3 meV, which is four spacings of the lower half of the modes. The modes have Bose–Einstein statistics, and the structure is frozen at every temperature. Anharmonicity, the long free paths of sound waves, any electrons' heat and a film's interfaces are left out.", "known_error": "It usually reads low, and it failed its check on films. For about 55 bulk oxide glasses at room temperature, it gave a median 0.8 of the measured value, and 0.65 to 1.1 for eight in ten. About a quarter of those were measured as diffusivities, which we multiplied by our own heat capacities. For 19 oxide and nitride films the median was 0.8 too, but that range was 0.5 to 1.6, and it predicted the changes between one laboratory's films no better than assuming none. In–Zn and In–Ga–Zn oxides read 0.45 to 0.75, and no oxide of Hf or Zr could be checked. Other temperatures are nearly unchecked, and the cold values can be much lower still, as Si₃N₄'s was at 100 K.", "at_300_k_w_per_m_k": 0.875, "along_x_y_and_z_at_300_k_w_per_m_k": [0.929, 0.842, 0.854], "by_temperature_w_per_m_k": {"100 K": 0.464, "150 K": 0.635, "200 K": 0.746, "250 K": 0.821, "300 K": 0.875, "400 K": 0.945, "500 K": 0.986, "600 K": 1.01}}, "dielectric_response": {"method": "Perturbation theory in r²SCAN+rVV10 by our DFT code, on a shifted 2×2×2 mesh, with the ions' part from the harmonic modes at Γ. One soft mode can dominate that part in a cell.", "known_error": "These weren't themselves checked against measurements. In 356 oxide cells both constants were a median 2% above those of a method in VASP, whose static constant erred by about 25% against measured oxides. That one was 1.6 to 1.8 times too high for five of nine films with much La or Zr, and only 0.4 to 0.6 of the four highest measured constants, those of Nb₂O₅, SrTa₂O₆, LaLuO₃ and a bismuth borate.", "electronic_dielectric_constant": 3.22, "static_dielectric_constant": 10.7, "mean_born_charges_e": {"Ca": 2.37, "N": -2.29, "O": -1.98, "Si": 2.94}}, "run_times": ["r²SCAN+rVV10 relaxation, perturbation theory with a field and Allen–Feldman sums in our DFT code (102 atoms): 495 s on 16 vCPUs (AMD EPYC)."]}